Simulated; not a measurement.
{"formula": "Ho2Si4CN6", "space_group": "P2_1/c", "property": "point defect", "of": {"defect": "B on C's site"}, "method": {"name": "HSE06 supercell at one k-point, with the atoms held where r²SCAN left them after a search in PBEsol, and corrected for its size", "program": "VASP 6.6.1, with our DFT code for the band gap and the permittivities, and pydefect 0.10.1 for the correction"}, "notes": ["Charges from +3 to −1 were calculated, in a supercell of 104 atoms whose images lie 11.5 Å apart. There, at one mean-value k-point, away from Γ, VASP relaxed 18 defect structures with PBEsol, and then, with r²SCAN, the best at each charge that the defect held. A relaxation stops, often at its first step in the second functional, once it is predicted to gain under 4 meV more in the first or 8 meV in the second, and that gain is counted. One that runs out of steps may have up to 50 meV left. The size correction (after Kumagai and Oba) uses a static permittivity of 14.0 to 18.9 by axis.", "Each charge's spin was chosen at a k-point that splits degenerate levels, and in PBEsol unless another came close there, so a higher one may be the true one. Only the nearest neighbours are listed, so longer bonds may be left out.", "The remaining notes are on the crystal's structure and ground state.", "Ho is calculated as trivalent, with its 4f electrons held in the core, so their moment and levels are left out. Its PAW file is pslibrary's, regenerated with an added f projector that was set by agreement with VASP.", "The gap in r²SCAN is usually too narrow, but the 4f levels that are left out, above all Pr's and Tb's, can really lie inside a wide gap, and make the real one narrower still."], "caution": "Some of these results are doubtful; see the notes after them.", "values": {"host_band_gap_eV": 4.42, "stable_charges": [2, 1, 0, -1], "transition_levels": [{"charges": "+2/+1", "above_valence_band_eV": 0.02, "below_conduction_band_eV": 4.4}, {"charges": "+1/0", "above_valence_band_eV": 0.61, "below_conduction_band_eV": 3.82}, {"charges": "0/-1", "above_valence_band_eV": 1.09, "below_conduction_band_eV": 3.33}]}, "structure": {"cell": {"a": 5.901, "b": 9.9, "c": 11.839, "beta": 119.6}, "sites": [["Ho", "4e", 0.1552, 0.0877, 0.4175], ["Ho", "4e", 0.1707, 0.0669, 0.9057], ["Si", "4e", 0.1786, 0.2269, 0.6589], ["Si", "4e", 0.2974, 0.7046, 0.8234], ["Si", "4e", 0.3354, 0.7124, 0.5792], ["Si", "4e", 0.4957, 0.521, 0.2502], ["C", "4e", 0.475, 0.7089, 0.247], ["N", "4e", 0.0056, 0.2099, 0.0014], ["N", "4e", 0.021, 0.2388, 0.2466], ["N", "4e", 0.2023, 0.0532, 0.6362], ["N", "4e", 0.2561, 0.5348, 0.7769], ["N", "4e", 0.4409, 0.5445, 0.6009], ["N", "4e", 0.4598, 0.7126, 0.9902]], "relaxed_in": "r²SCAN", "starting_structure": "a calculated one from the Materials Project"}, "ground_state": {"method": "r²SCAN", "program": "our DFT code", "energy_above_hull_meV_per_atom": 0, "magnetic_order_without_4f_moments": "none"}, "notes_on_the_results": {"notes": ["VASP then ran HSE06 on six of the defect's structures and on the perfect cell, with the atoms held. Those are the states that were stable in r²SCAN or might become so, and the hybrid hasn't tested any other charge. The valence-band top is the perfect cell's highest level, moved by r²SCAN's step from its k-point to the true top, and the gap of 4.4 eV is HSE06's by our DFT code. The 4f electrons of Ho are held in the core, so any band edge, level or trapping that they would bring is left out.", "As the Fermi level rises through the gap, the defect's charge goes from +2 to +1, then 0, then −1. (+2/+1) lies 0.02 eV above the valence-band top and 4.40 eV below the conduction-band bottom. (+1/0) lies 0.61 eV above the valence-band top and 3.82 eV below the conduction-band bottom. (0/−1) lies 1.09 eV above the valence-band top and 3.33 eV below the conduction-band bottom.", "Counting from the valence-band top, the study from r²SCAN's energies, in the same gap, has (+2/+1) at 0.32 eV; (+1/0) at 0.82 eV; (0/−1) at 1.26 eV. Not all of that study's levels are settled.", "At a charge of −1, it has 4 Si at 1.90 to 1.94 Å, where C had 4 Si at 1.86 to 1.90 Å. At a charge of 0, with one unpaired electron and 49% of the atoms' spin on one B and one N, it has 4 Si at 1.94 to 2.00 Å, where C had 4 Si at 1.86 to 1.90 Å. At a charge of +1, with two unpaired electrons and 36% of the atoms' spin on one B, it has 4 Si at 1.97 to 2.04 Å, where C had 4 Si at 1.86 to 1.90 Å. At a charge of +2, with three unpaired electrons and 31% of the atoms' spin on one B, it has 4 Si at 2.02 to 2.09 Å, where C had 4 Si at 1.86 to 1.90 Å.", "That near the valence-band top, and at so high a charge, (+2/+1) may not lie in the gap at all, given the error of the correction for the cell's size.", "In r²SCAN another spin lay about as low at a charge of +2 and +1. The hybrid wasn't run with that spin, so such a charge may be more stable than it seems here.", "HSE06 often makes so wide a gap too narrow, by a few tenths of an eV or, in the widest, by over 2 eV, so levels may lie further from one edge or both than is given, and one just inside the true gap may be missed."], "on_the_method": {"known_error": "Only two deep acceptors' levels were checked, which were 0.06 and 0.13 eV deeper than measured."}}, "run_times": {"this_property": ["Our DFT code, r²SCAN single point (52 atoms, 16 k-points): 12 s on 16 vCPUs (Intel Xeon).", "Our DFT code, HSE06 single point with band energies (52 atoms, 8 k-points, bands at 2 k-points): 5.1 min on 16 vCPUs (Intel Xeon).", "Our DFT code, r²SCAN single point with band energies (52 atoms, 45 k-points, bands at 4 k-points): 22 s on 16 vCPUs (Intel Xeon).", "Our DFT code, r²SCAN DFPT Γ-point phonons, permittivity and Born charges with their ground state (52 atoms, 16 k-points, 72-point k-mesh for the field's response in a reduced basis): 91 min on 16 vCPUs (Intel Xeon).", "pydefect, finite-size charge corrections, 34 runs: 1 to 3 s each on 4 vCPUs, summing to 80 s.", "Its runs, timed or not, include those on the perfect crystal, and the semilocal search for the defect's structures."]}}